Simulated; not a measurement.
{"material": "amorphous SiO₂/largely crystalline HfO₂ with an oxide layer of 50% Ca and 50% Sm", "family": "dipole layers between amorphous silica and largely crystalline hafnia", "design": {"dopant": "Sm", "codopant": "Ca", "share": 50}, "added_cations_1e14_per_cm2": {"Ca": 3.63, "Sm": 3.63}, "method": "Learned potentials made this structure. NEP89 quenched the two films, and PET-MAD relaxed them, and then, with every mass set to 25 u, melted the middle of the stack at 5000 K, held it at 3200 K for 4.5 ps, cooled it to 1400 K in 9 ps and then to 100 K, and relaxed it. r²SCAN in our DFT code at 500 eV (PAW, Γ point, dipole correction) then relaxed it for up to 12 steps, towards 0.12 eV/Å. Atoms tagged 0 stayed where the potentials put them, and those tagged 2 moved as one body. The undoped stacks' and crystalline oxides' values were calculated beforehand in our DFT code, with the same PAW files. A threshold shift is the vacuum step of a blank, which is the same stack with a layer of HfO₂, less this stack's. The learned potential is poor for open 4f shells, so it melted Y in place of Sm, and only the DFT relaxation tells the two apart. There Sm is trivalent, with its 4f electrons held in the core, so their levels are left out of the gap.", "check_against_measurements": "This method missed its check: for six elements, differences between mean shifts were 0.32 V off, where 0.25 was allowed and predicting no change gives 0.44. That supports a large change's direction, and not its size. The other quantities are unchecked. No measured shift was compared for Ca. No measured shift was compared for Sm.", "limits": "There is no silicon channel, gate metal or fixed charge, and the layer was put at the interface by hand. The potentials have no explicit long-range electrostatics. PET-MAD's energies favour large dipoles more than r²SCAN's do, so it probably exaggerates differences between layers. The slab's free faces can set its gap. The melt's height is fixed by an assumed volume for each oxide, which the added thickness mostly repeats.", "note": "This is one small glass. Its step scatters from glass to glass by 0.6 to 1.2 V, depending on the layer, so only the mean of many is a prediction. A state's shares are as our DFT code divides it among the atoms, and another division would give other shares.", "caution": "Some of these results are doubtful; see the notes after them.", "zero_of_the_shifts": "The blank only adds HfO₂ to HfO₂, which should shift nothing, yet its vacuum step lies 0.26 ± 0.05 V from that of the stack with no layer, for an unknown cause. So the zero of these shifts is unsure by about that much, and those from the blank were mostly more negative than the measured ones.", "threshold_shift_of_all_cells_V": {"mean": -0.645, "standard_error": 0.078, "cells": 128, "mean_from_the_stack_with_no_layer": -0.38}, "r2SCAN": {"vacuum_step_hafnia_less_silica_eV": -1.811, "slab_gap_eV": 3.782, "highest_filled_state_shares": {"O": 0.94, "Si": 0.04, "Hf": 0.0, "Ca": 0.02, "Sm": 0.0}, "lowest_empty_state_shares": {"O": 0.4, "Si": 0.0, "Hf": 0.6, "Ca": 0.0, "Sm": 0.0}, "threshold_shift_V": 0.784, "largest_force_left_eV_per_angstrom": 0.118, "dopants": {"Ca": {"effective_coordination_number": 5.54, "oxygen_bond_angstrom": 2.366, "share_of_its_oxygens_on_Si": 0.6, "share_of_its_oxygens_on_Hf": 0.45}, "Sm": {"effective_coordination_number": 4.94, "oxygen_bond_angstrom": 2.305, "share_of_its_oxygens_on_Si": 0.53, "share_of_its_oxygens_on_Hf": 0.59}}, "Si_O_Si_bridges": 41, "oxygens_on_one_Si": 14, "O_O_bonds": 0}, "structure_from_the_learned_potentials": {"cell_angstrom": [10.5, 10.5, 29.0], "elements": "O Si O Si O O O O O O Si O Si O O O O Si O Si O O O Si O O Si O O O O Si Si Si O O Si O Si O O O O O O O Si Si Si O Si O Si Si O Si O O O O Si O Si Si O O O O O O Si O O Hf O O O O O O O Hf O O Hf O O Hf Hf Hf Hf O O O O O Hf O O O O O Hf O Hf Hf Hf O Hf O Hf Hf O O O Hf O Hf Hf O O O O Hf O O O O O O Hf O O Hf O O Hf O O Hf Hf O O O O O O Ca Sm O O Ca Sm Sm Ca O O O O Sm O Ca", "tags": "100011000101101101011011100110011111000111001110001001111000010000000100112112122211122211122211212112212121122112112112212212222112221121122211111111111111111111", "positions_angstrom": [[1.056, 3.774, 9.761], [8.499, 0.38, 6.522], [6.005, 5.307, 8.114], [9.253, 5.872, 7.057], [9.073, 2.934, 11.621], [7.08, 3.525, 9.8], [2.183, 1.842, 8.303], [8.112, 10.235, 7.965], [0.698, 2.908, 6.382], [6.214, 8.865, 9.191], [9.8, 2.844, 7.229], [8.864, 5.235, 10.577], [1.054, 2.244, 9.419], [5.594, 0.103, 7.495], [2.328, 0.654, 13.502], [6.208, 9.302, 11.734], [1.512, 9.627, 7.971], [6.37, 8.117, 10.608], [10.091, 1.973, 8.566], [9.117, 6.741, 9.949], [4.629, 4.346, 10.1], [7.318, 10.379, 5.51], [6.697, 0.761, 10.03], [4.192, 5.662, 11.001], [5.262, 1.375, 12.174], [7.854, 5.862, 6.224], [1.434, 7.113, 6.208], [10.42, 0.963, 12.805], [2.489, 8.437, 9.982], [1.994, 0.681, 5.942], [9.397, 4.352, 7.595], [9.655, 9.312, 16.036], [9.026, 1.767, 12.783], [1.459, 1.562, 12.44], [8.673, 4.389, 16.015], [5.276, 6.901, 10.803], [5.011, 2.874, 6.307], [5.503, 6.865, 6.007], [4.252, 7.87, 6.014], [7.933, 7.595, 10.648], [9.448, 8.165, 17.26], [1.412, 1.358, 10.797], [9.069, 6.907, 8.32], [4.816, 9.271, 5.299], [0.156, 7.019, 10.458], [2.65, 5.997, 10.557], [7.899, 4.006, 11.102], [2.5, 8.381, 8.363], [2.096, 2.129, 6.698], [8.59, 2.023, 6.499], [1.738, 7.315, 10.9], [5.71, 4.23, 5.726], [5.738, 3.947, 8.99], [9.773, 3.721, 14.998], [6.951, 4.236, 12.351], [6.412, 0.432, 11.623], [1.711, 3.118, 12.829], [1.685, 7.072, 7.827], [0.053, 6.23, 6.089], [9.991, 10.393, 6.216], [1.025, 9.971, 6.441], [4.052, 5.151, 12.518], [6.66, 10.376, 8.677], [6.28, 5.552, 6.513], [3.852, 8.416, 7.481], [5.303, 1.534, 5.425], [3.381, 3.003, 6.273], [5.571, 2.79, 7.851], [1.128, 8.597, 5.613], [4.782, 0.202, 16.031], [5.718, 0.02, 5.872], [2.946, 6.941, 5.522], [4.975, 2.61, 15.087], [8.007, 9.415, 18.419], [6.412, 9.282, 21.882], [2.604, 5.416, 17.945], [3.084, 8.072, 18.26], [6.409, 4.036, 21.883], [1.117, 5.354, 20.083], [8.162, 3.71, 23.694], [8.161, 8.961, 23.695], [4.659, 5.15, 22.176], [8.307, 7.825, 19.658], [1.324, 0.13, 20.016], [9.888, 1.57, 19.593], [9.91, 9.284, 21.878], [1.168, 1.267, 23.641], [8.16, 10.399, 22.168], [1.151, 3.798, 17.868], [3.048, 1.533, 19.46], [8.188, 4.043, 18.119], [9.913, 1.309, 21.687], [4.662, 1.267, 23.641], [2.908, 4.037, 21.884], [3.798, 5.195, 15.511], [9.889, 10.434, 18.427], [4.662, 10.398, 22.169], [4.637, 0.166, 19.977], [1.159, 3.708, 23.701], [2.881, 0.133, 17.877], [8.221, 5.292, 19.974], [6.411, 6.56, 21.692], [2.91, 7.814, 23.273], [6.624, 5.385, 17.933], [2.91, 2.561, 23.268], [3.17, 6.755, 16.415], [9.911, 2.563, 23.269], [10.178, 4.958, 13.991], [1.219, 9.516, 18.329], [1.156, 8.961, 23.695], [1.16, 5.148, 22.176], [9.906, 6.578, 19.583], [6.414, 0.203, 17.981], [2.913, 1.314, 21.681], [8.028, 0.122, 20.054], [2.713, 6.571, 19.612], [4.656, 3.708, 23.697], [6.52, 6.577, 19.498], [4.658, 9.437, 17.612], [9.914, 4.033, 21.882], [8.153, 1.271, 23.639], [4.492, 8.153, 16.119], [1.167, 6.52, 23.645], [1.159, 10.4, 22.168], [0.94, 7.875, 19.48], [2.915, 6.564, 21.689], [2.909, 9.288, 21.886], [9.91, 6.559, 21.691], [8.162, 6.519, 23.647], [9.851, 2.782, 17.949], [6.334, 1.573, 19.534], [6.409, 1.31, 21.683], [4.662, 8.957, 23.695], [6.412, 7.811, 23.273], [4.685, 2.721, 19.422], [8.104, 2.654, 19.737], [9.911, 7.816, 23.271], [0.709, 9.854, 16.226], [4.623, 5.887, 19.949], [6.409, 2.562, 23.266], [8.162, 5.149, 22.174], [4.661, 6.517, 23.651], [7.75, 0.808, 12.565], [6.747, 2.706, 17.554], [9.641, 8.412, 14.698], [1.247, 2.627, 19.566], [8.944, 2.465, 14.288], [1.234, 9.055, 13.917], [3.132, 1.436, 15.561], [8.341, 10.234, 16.27], [0.707, 3.485, 15.804], [2.181, 5.158, 13.925], [9.865, 6.436, 15.754], [6.654, 1.267, 15.941], [0.425, 4.596, 11.532], [6.152, 8.252, 18.45], [1.711, 7.467, 12.481], [10.064, 5.45, 17.9], [1.488, 6.952, 15.432], [5.14, 3.334, 13.022], [2.791, 2.668, 17.449], [4.778, 3.994, 17.298]]}, "structure_after_r2SCAN": {"cell_angstrom": [10.5, 10.5, 29.0], "elements": "O Si O Si O O O O O O Si O Si O O O O Si O Si O O O Si O O Si O O O O Si Si Si O O Si O Si O O O O O O O Si Si Si O Si O Si Si O Si O O O O Si O Si Si O O O O O O Si O O Hf O O O O O O O Hf O O Hf O O Hf Hf Hf Hf O O O O O Hf O O O O O Hf O Hf Hf Hf O Hf O Hf Hf O O O Hf O Hf Hf O O O O Hf O O O O O O Hf O O Hf O O Hf O O Hf Hf O O O O O O Ca Sm O O Ca Sm Sm Ca O O O O Sm O Ca", "tags": "100011000101101101011011100110011111000111001110001001111000010000000100112112122211122211122211212112212121122112112112212212222112221121122211111111111111111111", "positions_angstrom": [[1.074, 3.791, 9.712], [8.499, 0.38, 6.522], [6.005, 5.307, 8.114], [9.253, 5.872, 7.057], [9.072, 2.928, 11.547], [7.073, 3.51, 9.788], [2.183, 1.842, 8.303], [8.112, 10.235, 7.965], [0.698, 2.908, 6.382], [6.237, 8.859, 9.162], [9.8, 2.844, 7.229], [8.836, 5.237, 10.56], [1.045, 2.261, 9.38], [5.594, 0.103, 7.495], [2.359, 0.599, 13.295], [6.243, 9.254, 11.732], [1.512, 9.627, 7.971], [6.401, 8.116, 10.571], [10.091, 1.973, 8.566], [9.109, 6.733, 9.934], [4.633, 4.334, 10.117], [7.318, 10.379, 5.51], [6.681, 0.746, 10.04], [4.167, 5.744, 10.874], [5.289, 1.252, 12.255], [7.854, 5.862, 6.224], [1.434, 7.113, 6.208], [10.451, 1.013, 12.744], [2.464, 8.487, 9.981], [1.994, 0.681, 5.942], [9.397, 4.352, 7.595], [9.604, 9.613, 15.712], [9.042, 1.777, 12.716], [1.488, 1.568, 12.338], [8.553, 4.537, 15.731], [5.306, 6.907, 10.686], [5.011, 2.874, 6.307], [5.503, 6.865, 6.007], [4.252, 7.87, 6.014], [7.959, 7.608, 10.645], [9.48, 8.493, 16.976], [1.408, 1.364, 10.722], [9.069, 6.907, 8.32], [4.816, 9.271, 5.299], [0.15, 6.999, 10.407], [2.672, 6.043, 10.306], [7.884, 4.001, 11.088], [2.5, 8.381, 8.363], [2.096, 2.129, 6.698], [8.59, 2.023, 6.499], [1.733, 7.287, 10.803], [5.71, 4.23, 5.726], [5.738, 3.947, 8.99], [9.726, 3.855, 14.817], [6.929, 4.216, 12.332], [6.444, 0.377, 11.63], [1.826, 3.103, 12.78], [1.685, 7.072, 7.827], [0.053, 6.23, 6.089], [9.991, 10.393, 6.216], [1.025, 9.971, 6.441], [3.947, 5.35, 12.399], [6.66, 10.376, 8.677], [6.28, 5.552, 6.513], [3.852, 8.416, 7.481], [5.303, 1.534, 5.425], [3.381, 3.003, 6.273], [5.571, 2.79, 7.851], [1.128, 8.597, 5.613], [4.614, 0.495, 15.788], [5.718, 0.02, 5.872], [2.946, 6.941, 5.522], [4.707, 2.921, 14.921], [7.906, 9.706, 18.078], [6.279, 9.55, 21.556], [2.483, 5.743, 17.658], [2.971, 8.4, 18.006], [6.276, 4.303, 21.557], [0.986, 5.599, 19.724], [8.029, 3.977, 23.368], [8.029, 9.229, 23.369], [4.527, 5.418, 21.851], [8.192, 8.115, 19.312], [1.191, 0.382, 19.707], [9.74, 1.852, 19.301], [9.778, 9.552, 21.553], [1.035, 1.535, 23.316], [8.027, 10.666, 21.843], [1.025, 4.146, 17.763], [2.901, 1.824, 19.169], [8.044, 4.311, 17.835], [9.781, 1.577, 21.362], [4.529, 1.535, 23.315], [2.775, 4.304, 21.558], [3.755, 5.55, 15.297], [9.775, 10.764, 18.094], [4.529, 10.665, 21.844], [4.502, 0.411, 19.625], [1.026, 3.975, 23.376], [2.703, 0.439, 17.568], [8.094, 5.58, 19.664], [6.278, 6.828, 21.366], [2.777, 8.081, 22.948], [6.528, 5.698, 17.601], [2.777, 2.828, 22.943], [3.063, 7.084, 16.156], [9.778, 2.831, 22.944], [10.126, 5.007, 13.715], [1.067, 9.783, 18.027], [1.023, 9.228, 23.37], [1.028, 5.416, 21.85], [9.769, 6.88, 19.261], [6.328, 0.485, 17.654], [2.78, 1.581, 21.356], [7.914, 0.396, 19.728], [2.59, 6.882, 19.302], [4.524, 3.975, 23.372], [6.398, 6.873, 19.168], [4.539, 9.756, 17.349], [9.781, 4.3, 21.557], [8.021, 1.538, 23.313], [4.367, 8.478, 15.847], [1.034, 6.788, 23.32], [1.027, 10.668, 21.842], [0.819, 8.15, 19.207], [2.782, 6.831, 21.363], [2.776, 9.556, 21.561], [9.777, 6.827, 21.366], [8.03, 6.787, 23.321], [9.742, 3.108, 17.721], [6.209, 1.849, 19.208], [6.276, 1.578, 21.357], [4.529, 9.225, 23.369], [6.279, 8.079, 22.948], [4.565, 2.984, 19.185], [7.956, 2.941, 19.459], [9.778, 8.083, 22.945], [0.644, 10.187, 15.886], [4.504, 6.186, 19.62], [6.276, 2.83, 22.941], [8.03, 5.417, 21.848], [4.528, 6.785, 23.325], [7.798, 0.778, 12.531], [6.598, 2.991, 17.285], [9.57, 8.714, 14.374], [1.092, 2.902, 19.387], [8.962, 2.517, 14.191], [1.231, 9.126, 13.666], [2.808, 1.665, 15.39], [8.246, 10.455, 15.965], [0.651, 3.721, 15.64], [2.136, 5.323, 13.801], [9.679, 6.667, 15.397], [6.521, 1.546, 15.552], [0.407, 4.612, 11.465], [6.046, 8.543, 18.13], [1.713, 7.35, 12.387], [9.903, 5.755, 17.584], [1.373, 7.196, 15.164], [4.92, 3.378, 12.779], [2.644, 3.011, 17.337], [4.642, 4.276, 17.0]]}, "notes_on_the_results": {"known_limit": "Where our DFT code holds a lanthanide's 4f shell in the core, it uses pslibrary's PAW files with an added f projector. That projector was set by agreement with VASP, so a repeat in VASP isn't wholly independent. "}, "run_times": ["melt and quench of 2 cells with the learned potential PET-MAD, 64 runs (162 atoms): 2,143 to 5,808 s each on 4 vCPUs (AMD EPYC, Intel Xeon).", "r²SCAN relaxation in our DFT code, 128 runs (162 atoms): 126 to 911 s each on 16 vCPUs (AMD EPYC, Intel Xeon).", "HSE06 single point in our DFT code, 4 runs (162 atoms): 661 to 1,191 s each on 16 vCPUs (AMD EPYC, Intel Xeon)."]}